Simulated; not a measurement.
{"material": "amorphous Si₅₁B₃₉P₁₀ oxide", "nominal_atomic_percent": {"B": 13.66, "O": 64.97, "P": 3.5, "Si": 17.86}, "how_its_cells_were_made": "The learned potential PET-MAD-S 1.6 cooled 6 melts of about 100 atoms (starting temperature 4000 to 4500 K) at 110 to 120 K/ps, with its pressure corrected to DFT's, to 45% of their starting temperature, and then to 300 K in a few ps. VASP, in r²SCAN+rVV10 without spin, then relaxed each glass's atoms and volume at 0 K. Springs kept the hot anions from pairing. So fast a quench leaves more disorder than a real glass has, and the composition may really crystallise or unmix.", "caution": "Some of these results are doubtful; see the notes after them.", "cell": "Number 2 of 6. One cell's values scatter about the glass's.", "atoms_in_the_cell": {"B": 13, "O": 63, "P": 3, "Si": 18}, "structure": {"method": "A learned potential's quench, last relaxed in r²SCAN+rVV10 by our DFT code.", "cubic_cell_side_angstrom": 11.029, "positions_angstrom": {"B": [[4.28, 0.27, 4.83], [9.35, 3.25, 5.25], [4.13, 8.38, 9.01], [1.58, 5.04, 9.56], [0.78, 6.4, 7.68], [3.33, 5.13, 0.23], [10.35, 2.44, 9.45], [10.22, 2.3, 0.89], [9.04, 5.9, 2.86], [8.49, 1.2, 4.02], [7.4, 10.55, 10.97], [0.6, 0.66, 8.34], [3.19, 6.93, 7.3]], "O": [[4.52, 10.49, 3.74], [1.19, 7.47, 3.01], [6.1, 5.11, 2.25], [0.08, 7.89, 7.7], [10.91, 5.46, 7.06], [4.43, 8.65, 1.87], [10.25, 1.83, 2.01], [1.83, 3.05, 3.61], [4.44, 3.32, 3.14], [10.86, 9.71, 5.87], [3.96, 10.65, 0.29], [0.98, 6.12, 9.06], [4.36, 5.7, 4.09], [1.97, 6.54, 6.89], [6.09, 7.64, 4.64], [7.72, 6.78, 6.43], [3.76, 2.68, 7.8], [4.34, 5.07, 10.32], [1.48, 1.44, 7.69], [10.68, 9.46, 3.26], [10.66, 7.29, 5.01], [4.64, 8.34, 10.28], [6.09, 5.79, 8.43], [5.55, 1.43, 1.38], [0.6, 8.92, 0.98], [10.16, 2.89, 10.75], [8.47, 8.81, 4.79], [3.91, 2.03, 10.39], [8.6, 5.44, 1.67], [3.55, 1.39, 4.61], [3.42, 7.31, 8.6], [8.66, 5.43, 8.46], [4.73, 10.98, 6.07], [8.24, 6.35, 3.85], [5.89, 3.26, 9.2], [6.95, 5.04, 10.79], [10.41, 5.81, 2.96], [8.49, 2.45, 4.56], [3.54, 8.15, 4.33], [1.9, 3.56, 6.19], [10.12, 3.24, 8.41], [10.64, 3.38, 4.84], [7.53, 0.92, 3.09], [3.02, 1.53, 1.87], [3.56, 5.25, 1.57], [1.71, 3.85, 8.87], [4.27, 9.46, 8.17], [6.45, 9.77, 0.56], [7.65, 7.84, 8.8], [7.92, 10.25, 9.76], [5.38, 0.77, 8.54], [2.05, 5.07, 10.86], [2.12, 9.73, 2.87], [6.75, 9.91, 7.4], [4.29, 6.9, 6.46], [7.57, 3.07, 1.45], [1.31, 5.43, 4.4], [0.63, 10.31, 8.1], [8.87, 3.96, 6.3], [10.77, 1.14, 9.28], [9.3, 0.23, 4.55], [7.86, 0.67, 0.5], [9.29, 9.63, 7.7]], "P": [[10.76, 9.29, 7.36], [0.33, 6.54, 3.97], [0.85, 8.93, 2.41]], "Si": [[7.51, 6.45, 8.0], [7.13, 1.53, 1.66], [7.27, 4.64, 1.27], [9.78, 9.73, 4.6], [4.6, 7.07, 4.9], [5.79, 4.81, 9.69], [5.26, 10.55, 7.52], [4.73, 2.18, 8.99], [3.67, 9.24, 3.17], [7.86, 9.38, 8.43], [9.69, 4.57, 7.57], [2.18, 2.93, 7.64], [4.1, 1.17, 0.73], [4.89, 9.34, 0.48], [4.6, 4.87, 2.75], [1.14, 3.84, 4.81], [3.21, 2.29, 3.3], [7.67, 7.4, 4.93]]}}, "density": {"method": "The volume that VASP's r²SCAN+rVV10 gave after the learned potential's quench.", "known_error": "It was 4% from the measured density (root mean square) in 45 oxide glasses and dense films.", "g_per_cm3": 2.16}, "thermal_conductivity": {"method": "Calculated by the harmonic theory of Allen and Feldman, in r²SCAN+rVV10 without spin, by our plane-wave PAW DFT code. That relaxed the cell's atoms again at its volume, to 0.003 eV/Å, and found its force constants by perturbation theory, at 500 eV and Γ. They were interpolated to 4×4×4 wavevectors, with the long-ranged forces of the Born charges. A mode's diffusivity sums its couplings to the others by the heat flux, and we gave that sum's delta function a Gaussian's standard deviation of 1.7 meV, which is four spacings of the lower half of the modes. The modes have Bose–Einstein statistics, and the structure is frozen at every temperature. Anharmonicity, the long free paths of sound waves, any electrons' heat and a film's interfaces are left out.", "known_error": "It usually reads low, and it failed its check on films. For about 55 bulk oxide glasses at room temperature, it gave a median 0.8 of the measured value, and 0.65 to 1.1 for eight in ten. About a quarter of those were measured as diffusivities, which we multiplied by our own heat capacities. For 19 oxide and nitride films the median was 0.8 too, but that range was 0.5 to 1.6, and it predicted the changes between one laboratory's films no better than assuming none. In–Zn and In–Ga–Zn oxides read 0.45 to 0.75, and no oxide of Hf or Zr could be checked. Other temperatures are nearly unchecked, and the cold values can be much lower still, as Si₃N₄'s was at 100 K.", "at_300_k_w_per_m_k": 0.804, "along_x_y_and_z_at_300_k_w_per_m_k": [0.699, 0.847, 0.865], "by_temperature_w_per_m_k": {"100 K": 0.404, "150 K": 0.554, "200 K": 0.662, "250 K": 0.742, "300 K": 0.804, "400 K": 0.892, "500 K": 0.951, "600 K": 0.991}}, "dielectric_response": {"method": "Perturbation theory in r²SCAN+rVV10 by our DFT code, on a shifted 2×2×2 mesh, with the ions' part from the harmonic modes at Γ. One soft mode can dominate that part in a cell.", "known_error": "These weren't themselves checked against measurements. In 356 oxide cells both constants were a median 2% above those of a method in VASP, whose static constant erred by about 25% against measured oxides. That one was 1.6 to 1.8 times too high for five of nine films with much La or Zr, and only 0.4 to 0.6 of the four highest measured constants, those of Nb₂O₅, SrTa₂O₆, LaLuO₃ and a bismuth borate.", "electronic_dielectric_constant": 2.18, "static_dielectric_constant": 3.94, "mean_born_charges_e": {"B": 2.29, "O": -1.59, "P": 3.51, "Si": 3.31}}, "notes_on_the_results": {"caution": ["In this cell, as last relaxed in r²SCAN+rVV10 by our DFT code, boron has only two neighbours within 2 Å at 1 of 13 sites. The learned potential's fast quench often leaves such atoms, which a real glass needn't have. In r²SCAN+rVV10, cells with them typically have a harmonic mode at 1,800 to 2,100 cm⁻¹, which cells without them lack."]}, "run_times": ["r²SCAN+rVV10 relaxation, perturbation theory with a field and Allen–Feldman sums in our DFT code (97 atoms): 392 s on 16 vCPUs (AMD EPYC)."]}